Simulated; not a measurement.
{"material": "V(110) on Al₂O₃(01−12) (corundum structure)", "family": "metal films on oxides and halides", "design": {"metal": "V(110)", "substrate": "Al2O3(01-12)"}, "interface": "V(110) on Al₂O₃(01−12) (corundum structure)", "metal_structure": "bcc", "model": "A clean film on a clean face, at 0 K. It is strained to a common cell with at least six of its atoms to a layer, and never to a smaller one or a multiple of that, even where the two lattices match, so it usually meets the face at many different sites. The work of adhesion is the work to part them, or twice the metal's surface energy if that is less. The contact angle follows from it by the Young–Dupré equation.", "method": "r²SCAN+rVV10 with PAW at 450 eV, in the DFT code. The learned potential PET-MAD searched for the face's reconstruction and the film's placing, and DFT relaxed the lowest that it found, with the ceramic's lower half held and the film's outer layers rigid. There is no dipole correction. Each material's crystal and surface energy, and an insulator's band edges, were calculated once beforehand, and aren't among this design's timed runs.", "check_against_measurements": {"summary": "The work of adhesion was compared with published wetting, mostly read at second hand (Harding 1970, Ogino 1973, Li 1992, Gladkikh 2015, and others). Nearly all is of liquid drops, whose works were divided by 0.78, the median ratio of the liquids' measured tensions to the calculated surface energies. On 46 pairs, changes were 0.73 J/m² off, against 0.84 for predicting none, but changes of substrate alone were no better than predicting none, and Fe, Co and Ni on silica came out about 1 J/m² too low. So the least change is supported only for a change of metal. A single contact angle, fitted to all pairs, does better, at 0.60. Pairs that reacted in the laboratory were left out, though some are allowed here, such as Ti on MgO. The angle was not scored, and the height and the barrier are unchecked. Three pairs that were found later, on Y₂O₃ and BaTiO₃, were missed by 0.4 to 0.6 J/m², and leave those figures nearly as they are. Only 16 of the listed crystals were compared, so the rest are unchecked, as are films of Sb, Bi and compounds.", "properties": {"work of adhesion": {"bar": "missed, with an error in a change of 0.73 J/m² where at most 0.45 was allowed, and 73% of signs right where 80% were needed", "least_change_taken_as_resolved": "0.8 J/m²"}}, "failed": {"a work of adhesion's change between two substrates": "an error in a change of 0.68 J/m², against a bar of 0.45 and 0.60 for predicting no change"}}, "work_of_adhesion_J_per_m2": 2.24, "work_to_part_J_per_m2": 2.24, "work_to_part_before_sides_relax_J_per_m2": 3.21, "work_to_part_by_PET_MAD_J_per_m2": 1.91, "given_back_as_sides_relax_J_per_m2": {"film": 0.24, "ceramic": 0.74}, "contact_angle_degrees": 104, "metal_surface_energy_J_per_m2": 2.92, "ceramic_surface_energy_mean_of_both_faces_J_per_m2": 2.17, "first_layer_above_highest_ceramic_atom_angstrom": 1.85, "first_layer_to_nearest_ceramic_atom": {"V–O": {"least_angstrom": 1.94, "mean_angstrom": 2.52, "film_atoms": 12, "film_atoms_near_the_least": 6, "near_means_within_angstrom": 0.35}, "V–Al": {"least_angstrom": 2.53, "mean_angstrom": 2.78, "film_atoms": 12, "film_atoms_near_the_least": 10, "near_means_within_angstrom": 0.35}}, "in_the_top_angstrom_of_a_cell_of_the_bare_face": "4 O and 2 Al", "area_angstrom2": 73.0, "film_principal_strains": [-0.0065, -0.0221], "angle_as_laid_between_film_shortest_in_plane_bond_and_face_shortest_repeat_degrees": 19.8, "k_mesh": [5, 2, 1], "electron_barrier_with_HSE06_edges_eV": 3.52, "ceramic_HSE06_gap_on_its_mesh_eV": 8.16, "barrier_range_over_the_middle_atoms_eV": 0.32, "barrier_definition": "The bulk's HSE06 conduction edge, lined up on the electrostatic potential at the slab's middle atoms, less the slab's r²SCAN+rVV10 Fermi level. The range is the span of those atoms' line-ups. That span is between single sites of a thin, relaxed slab, and isn't the mean's error. In 173 test designs the innermost atoms alone moved the mean by at most about 0.25 eV.", "bulk_HSE06_and_r2SCAN_edges_seconds_on_16_CPUs": 27, "structure_relaxed_by_PET_MAD": {"cell_angstrom": [[0.0, 5.12, 0.0], [-14.256, 0.0, 0.0], [0.0, 0.0, 28.483]], "elements": ["O", "O", "O", "O", "O", "O", "Al", "Al", "Al", "Al", "Al", "Al", "O", "O", "O", "O", "O", "O", "Al", "Al", "Al", "Al", "Al", "Al", "O", "O", "O", "O", "O", "O", "O", "O", "O", "O", "O", "O", "Al", "Al", "Al", "Al", "Al", "Al", "O", "O", "O", "O", "O", "O", "Al", "Al", "Al", "Al", "Al", "Al", "O", "O", "O", "O", "O", "O", "O", "O", "O", "O", "O", "O", "Al", "Al", "Al", "Al", "Al", "Al", "O", "O", "O", "O", "O", "O", "Al", "Al", "Al", "Al", "Al", "Al", "O", "O", "O", "O", "O", "O", "V", "V", "V", "V", "V", "V", "V", "V", "V", "V", "V", "V", "V", "V", "V", "V", "V", "V", "V", "V", "V", "V", "V", "V", "V", "V", "V", "V", "V", "V", "V", "V", "V", "V", "V", "V", "V", "V", "V", "V", "V", "V", "V", "V", "V", "V", "V", "V"], "positions_angstrom": [[-7.894, 4.013, 5.5], [-3.142, 4.013, 5.5], [-12.646, 4.013, 5.5], [-8.739, 1.453, 5.5], [-3.987, 1.453, 5.5], [-13.491, 1.453, 5.5], [-7.263, 0.559, 5.905], [-2.511, 0.559, 5.905], [-12.015, 0.559, 5.905], [-9.37, 3.12, 5.905], [-4.618, 3.12, 5.905], [-14.122, 3.12, 5.905], [-5.682, 4.595, 6.42], [-0.93, 4.595, 6.42], [-10.434, 4.595, 6.42], [-6.199, 2.035, 6.42], [-1.447, 2.035, 6.42], [-10.951, 2.035, 6.42], [-7.113, 3.477, 7.186], [-2.361, 3.477, 7.186], [-11.865, 3.477, 7.186], [-9.52, 0.916, 7.186], [-4.768, 0.916, 7.186], [-0.016, 0.916, 7.186], [-7.862, 0.176, 7.635], [-3.11, 0.176, 7.635], [-12.614, 0.176, 7.635], [-8.772, 2.736, 7.635], [-4.019, 2.736, 7.635], [-13.524, 2.736, 7.635], [-5.49, 1.002, 8.912], [-0.738, 1.002, 8.912], [-10.242, 1.002, 8.912], [-6.391, 3.562, 8.912], [-1.639, 3.562, 8.912], [-11.143, 3.562, 8.912], [-9.502, 2.791, 9.304], [-4.75, 2.791, 9.304], [-14.254, 2.791, 9.304], [-7.13, 0.23, 9.304], [-2.378, 0.23, 9.304], [-11.882, 0.23, 9.304], [-8.048, 1.672, 9.998], [-3.296, 1.672, 9.998], [-12.8, 1.672, 9.998], [-8.584, 4.233, 9.998], [-3.832, 4.233, 9.998], [-13.336, 4.233, 9.998], [-9.509, 0.554, 10.681], [-4.751, 0.558, 10.689], [-14.257, 0.56, 10.69], [-7.13, 3.111, 10.672], [-2.374, 3.12, 10.694], [-11.875, 3.116, 10.69], [-5.476, 2.344, 11.059], [-0.737, 2.354, 11.081], [-10.236, 2.345, 11.072], [-6.389, 4.906, 11.064], [-1.652, 4.907, 11.083], [-11.152, 4.907, 11.074], [-7.84, 3.173, 12.374], [-3.102, 3.201, 12.444], [-12.59, 3.196, 12.405], [-8.789, 0.621, 12.384], [-4.016, 0.668, 12.442], [-13.544, 0.665, 12.404], [-7.161, 4.98, 12.735], [-2.397, 4.993, 12.778], [-11.897, 5.002, 12.762], [-9.477, 2.401, 12.762], [-4.742, 2.42, 12.74], [0.037, 2.449, 12.765], [-5.664, 3.843, 13.465], [-0.934, 3.875, 13.509], [-10.413, 3.829, 13.526], [-6.173, 1.29, 13.471], [-1.456, 1.303, 13.517], [-10.931, 1.292, 13.519], [-7.088, 2.774, 14.161], [-2.315, 2.78, 14.209], [-11.841, 2.785, 14.224], [-9.511, 0.182, 14.22], [-4.832, 0.187, 14.233], [-14.27, 0.233, 14.201], [-7.895, 4.461, 14.455], [-3.173, 4.552, 14.594], [-12.65, 4.56, 14.451], [-8.66, 1.887, 14.514], [-4.006, 1.999, 14.724], [-13.509, 1.981, 14.594], [-10.413, 3.296, 16.722], [-8.026, 4.18, 16.412], [-10.543, 0.729, 16.762], [-8.123, 1.595, 16.426], [-5.633, 2.258, 16.504], [-3.352, 3.314, 16.443], [-0.914, 4.139, 16.705], [-5.75, 4.87, 16.857], [-3.256, 0.71, 16.332], [-0.932, 1.539, 16.493], [-12.843, 2.238, 16.602], [-12.738, 4.744, 16.382], [-11.629, 4.04, 18.726], [-9.232, 4.934, 18.714], [-11.609, 1.475, 18.735], [-9.238, 2.386, 18.688], [-6.853, 3.197, 18.686], [-4.446, 4.054, 18.663], [-2.114, 4.958, 18.653], [-6.866, 0.67, 18.701], [-4.492, 1.512, 18.646], [-2.103, 2.371, 18.632], [0.242, 3.193, 18.688], [0.228, 0.636, 18.672], [-10.423, 3.21, 20.879], [-8.047, 4.063, 20.879], [-10.423, 0.65, 20.879], [-8.047, 1.503, 20.879], [-5.671, 2.356, 20.879], [-3.295, 3.21, 20.879], [-0.919, 4.063, 20.879], [-5.671, 4.917, 20.879], [-3.295, 0.65, 20.879], [-0.919, 1.503, 20.879], [-12.799, 2.356, 20.879], [-12.799, 4.917, 20.879], [-11.611, 4.063, 22.983], [-9.235, 4.917, 22.983], [-11.611, 1.503, 22.983], [-9.235, 2.356, 22.983], [-6.859, 3.21, 22.983], [-4.483, 4.063, 22.983], [-2.107, 4.917, 22.983], [-6.859, 0.65, 22.983], [-4.483, 1.503, 22.983], [-2.107, 2.356, 22.983], [0.269, 3.21, 22.983], [0.269, 0.65, 22.983]]}, "structure_relaxed_by_DFT": {"cell_angstrom": [[0.0, 5.12, 0.0], [-14.256, 0.0, 0.0], [0.0, 0.0, 28.483]], "elements": ["O", "O", "O", "O", "O", "O", "Al", "Al", "Al", "Al", "Al", "Al", "O", "O", "O", "O", "O", "O", "Al", "Al", "Al", "Al", "Al", "Al", "O", "O", "O", "O", "O", "O", "O", "O", "O", "O", "O", "O", "Al", "Al", "Al", "Al", "Al", "Al", "O", "O", "O", "O", "O", "O", "Al", "Al", "Al", "Al", "Al", "Al", "O", "O", "O", "O", "O", "O", "O", "O", "O", "O", "O", "O", "Al", "Al", "Al", "Al", "Al", "Al", "O", "O", "O", "O", "O", "O", "Al", "Al", "Al", "Al", "Al", "Al", "O", "O", "O", "O", "O", "O", "V", "V", "V", "V", "V", "V", "V", "V", "V", "V", "V", "V", "V", "V", "V", "V", "V", "V", "V", "V", "V", "V", "V", "V", "V", "V", "V", "V", "V", "V", "V", "V", "V", "V", "V", "V", "V", "V", "V", "V", "V", "V", "V", "V", "V", "V", "V", "V"], "positions_angstrom": [[-7.894, 4.013, 5.5], [-3.142, 4.013, 5.5], [-12.646, 4.013, 5.5], [-8.739, 1.453, 5.5], [-3.987, 1.453, 5.5], [-13.491, 1.453, 5.5], [-7.263, 0.559, 5.905], [-2.511, 0.559, 5.905], [-12.015, 0.559, 5.905], [-9.37, 3.12, 5.905], [-4.618, 3.12, 5.905], [-14.122, 3.12, 5.905], [-5.682, 4.595, 6.42], [-0.93, 4.595, 6.42], [-10.434, 4.595, 6.42], [-6.199, 2.035, 6.42], [-1.447, 2.035, 6.42], [-10.951, 2.035, 6.42], [-7.113, 3.477, 7.186], [-2.361, 3.477, 7.186], [-11.865, 3.477, 7.186], [-9.52, 0.916, 7.186], [-4.768, 0.916, 7.186], [-0.016, 0.916, 7.186], [-7.862, 0.176, 7.635], [-3.11, 0.176, 7.635], [-12.614, 0.176, 7.635], [-8.772, 2.736, 7.635], [-4.019, 2.736, 7.635], [-13.524, 2.736, 7.635], [-5.49, 1.002, 8.912], [-0.738, 1.002, 8.912], [-10.242, 1.002, 8.912], [-6.391, 3.562, 8.912], [-1.639, 3.562, 8.912], [-11.143, 3.562, 8.912], [-9.502, 2.791, 9.304], [-4.75, 2.791, 9.304], [-14.254, 2.791, 9.304], [-7.13, 0.23, 9.304], [-2.378, 0.23, 9.304], [-11.882, 0.23, 9.304], [-8.048, 1.672, 9.998], [-3.296, 1.672, 9.998], [-12.8, 1.672, 9.998], [-8.584, 4.233, 9.998], [-3.832, 4.233, 9.998], [-13.336, 4.233, 9.998], [-9.507, 0.552, 10.687], [-4.749, 0.557, 10.697], [-14.255, 0.558, 10.695], [-7.129, 3.108, 10.68], [-2.374, 3.118, 10.697], [-11.875, 3.112, 10.692], [-5.476, 2.343, 11.056], [-0.734, 2.353, 11.066], [-10.234, 2.341, 11.062], [-6.389, 4.902, 11.057], [-1.653, 4.908, 11.068], [-11.149, 4.904, 11.062], [-7.842, 3.173, 12.373], [-3.105, 3.203, 12.431], [-12.589, 3.198, 12.392], [-8.783, 0.622, 12.378], [-4.016, 0.665, 12.436], [-13.534, 0.664, 12.393], [-7.157, 4.978, 12.738], [-2.388, 4.998, 12.772], [-11.894, 4.994, 12.756], [-9.48, 2.395, 12.763], [-4.741, 2.421, 12.749], [0.041, 2.447, 12.76], [-5.668, 3.849, 13.46], [-0.929, 3.884, 13.473], [-10.416, 3.831, 13.5], [-6.176, 1.292, 13.457], [-1.451, 1.315, 13.474], [-10.933, 1.288, 13.499], [-7.098, 2.77, 14.15], [-2.313, 2.784, 14.173], [-11.846, 2.781, 14.213], [-9.515, 0.179, 14.222], [-4.82, 0.189, 14.223], [-14.274, 0.247, 14.197], [-7.896, 4.471, 14.455], [-3.155, 4.562, 14.576], [-12.651, 4.565, 14.449], [-8.676, 1.895, 14.51], [-3.996, 2.013, 14.71], [-13.51, 1.999, 14.567], [-10.443, 3.313, 16.734], [-8.039, 4.174, 16.405], [-10.538, 0.708, 16.81], [-8.101, 1.593, 16.426], [-5.64, 2.277, 16.522], [-3.354, 3.282, 16.429], [-0.926, 4.137, 16.692], [-5.749, 4.868, 16.847], [-3.261, 0.687, 16.33], [-0.98, 1.528, 16.538], [-12.884, 2.259, 16.593], [-12.758, 4.724, 16.379], [-11.637, 4.04, 18.721], [-9.249, 4.95, 18.699], [-11.642, 1.49, 18.758], [-9.246, 2.394, 18.684], [-6.876, 3.192, 18.667], [-4.485, 4.05, 18.662], [-2.138, 4.932, 18.642], [-6.895, 0.671, 18.724], [-4.519, 1.506, 18.628], [-2.148, 2.343, 18.641], [0.22, 3.204, 18.693], [0.204, 0.639, 18.664], [-10.448, 3.21, 20.802], [-8.072, 4.063, 20.802], [-10.448, 0.65, 20.802], [-8.072, 1.503, 20.802], [-5.696, 2.356, 20.802], [-3.32, 3.21, 20.802], [-0.944, 4.063, 20.802], [-5.696, 4.917, 20.802], [-3.32, 0.65, 20.802], [-0.944, 1.503, 20.802], [-12.825, 2.356, 20.802], [-12.825, 4.917, 20.802], [-11.637, 4.063, 22.907], [-9.26, 4.916, 22.907], [-11.637, 1.503, 22.907], [-9.26, 2.356, 22.907], [-6.884, 3.21, 22.907], [-4.508, 4.063, 22.907], [-2.132, 4.916, 22.907], [-6.884, 0.649, 22.907], [-4.508, 1.503, 22.907], [-2.132, 2.356, 22.907], [0.244, 3.21, 22.907], [0.244, 0.649, 22.907]]}, "notes_on_the_results": {"warnings": ["The ceramic's top, from which the height is taken, is at its highest O, and 0.21 Å above the bare face's. Of the atoms in its outer 1 Å, 1 of 12 O has risen by 0.21 Å, 4 of 6 Al have risen by 0.11 to 0.13 Å and 4 of 12 O have sunk by 0.10 to 0.12 Å. The rest have kept their heights within 0.1 Å."]}, "run_times": ["search of a film's placings with PET-MAD (138 atoms): 149 s on 16 vCPUs (AMD EPYC).", "r²SCAN+rVV10 relaxation of a slab, 5 runs (48 to 138 atoms): 46 to 296 s each on 16 vCPUs (AMD EPYC, Intel Xeon).", "r²SCAN+rVV10 levels of a slab (138 atoms): 69 s on 16 vCPUs (AMD EPYC)."]}